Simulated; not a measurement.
{"formula": "CsUO3", "space_group": "Pm-3m", "property": "orbital make-up of the electronic states", "method": {"name": "r²SCAN+U (U = 1 eV on uranium), with Löwdin's projections of the states", "program": "dft", "known_error": "We haven't tested it with a U on an f shell, and without a U another choice of orbitals often changes a share by 10 to 60% of itself, and typically moves a centre by 0.1 eV, or by 0.3 for an early metal's d and 0.7 for a metal's p."}, "notes": ["The DFT code projects the states on free atoms' orbitals, made orthogonal by Löwdin's method, and our own script averages over energy, so counts and shares are approximate.", "A shell's centre is the mean energy of the middle 80% of its filled states, over all its element's atoms, and its marks are the means around their 10% and 90% points. Its count includes its share of the bonds, so a formally empty shell has one too.", "What a shell has below the lowest energy that is counted, as in the 2s bands of N, O and F, is left out, so its count can be short.", "Energies are from the valence-band top, and states are counted down to −12 eV, or −17 for Cs 5p. A shell may have gaps between its marks, so its centre is a mean and needn't be a level. Weight in a distant band can pull a mark far out, and the centre too.", "The U lowers the filled states of the shell that it acts on and raises the empty ones, so these figures depend on its size.", "In reality the 5f states of U are much changed by spin–orbit coupling and by correlation, which are left out, so their figures are only a rough guide.", "The shares of the highest filled and the lowest empty state are means over any states that are degenerate with them. Those within 0.3 eV can differ, since a flatter band nearby can outweigh that state.", "The rest of the states lies in shells that aren't named, such as most elements' outer s, or in no orbital, as between the atoms. Most metals' empty p shells aren't projected on, so their neighbours' counts and shares take in part of that weight.", "The empty d shell of Cs isn't projected on, so the other atoms' shares take in part of that weight.", "The d shell of U is wide enough to take in part of the neighbours' states, so its weight in the filled states can be too high.", "These states are calculated without spin–orbit coupling, which would split Cs 5p.", "The remaining notes are on the crystal's structure and ground state.", "The ground state's moments on uranium are the spins alone, without the orbital moments that spin–orbit coupling brings. The real moments on uranium, and their order, may be quite different, or they may vanish.", "In our tests on UO₂, CeO₂ and CeF₃, the gap in r²SCAN+U was about 1 to 3 eV too narrow (against the measured gaps in Chen and Kaltsoyannis, J. Phys. Chem. C 126, 11426, 2022; Lukens et al., Chemical Science, 2023; and Itoh et al., Journal of Luminescence, 2009).", "With spin–orbit coupling a gap in r²SCAN+U is usually too narrow, so it needn't be nearer the real one than the gap without.", "r²SCAN+U can choose the wrong magnetic order, or give one to a crystal that really has none."], "caution": "The crystal's structure or ground state is in some doubt; see the notes after the results.", "values": {"filled_shells": {"Cs 5p": {"electrons_per_atom": 5.9, "centre_eV": -6.61, "lower_mark_eV": -7.1, "upper_mark_eV": -4.1}, "U 6d": {"electrons_per_atom": 1.6, "centre_eV": -3.43, "lower_mark_eV": -6.6, "upper_mark_eV": -2.2}, "U 5f": {"electrons_per_atom": 2.5, "centre_eV": -1.26, "lower_mark_eV": -2.8, "upper_mark_eV": 0.0}, "O 2p": {"electrons_per_atom": 4.7, "centre_eV": -2.22, "lower_mark_eV": -3.9, "upper_mark_eV": -1.1}}, "shares_within_0.3_eV_of_the_valence_band_top_percent": {"U 5f": 99, "the rest": 1}, "shares_within_0.3_eV_of_the_conduction_band_bottom_percent": {"U 5f": 92, "O 2p": 4, "U 6d": 1, "the rest": 4}, "shares_of_the_highest_filled_state_percent": {"U 5f": 99, "the rest": 1}, "shares_of_the_lowest_empty_state_percent": {"U 5f": 91, "O 2p": 2, "the rest": 7}}, "structure": {"cell": {"a": 4.39}, "sites": [["Cs", "1a", 0, 0, 0], ["U", "1b", 0.5, 0.5, 0.5], ["O", "3c", 0, 0.5, 0.5]], "relaxed_in": "r²SCAN+U (U = 1 eV on uranium)", "starting_structure": "a calculated one from the Materials Project"}, "ground_state": {"method": "r²SCAN+U", "program": "dft", "energy_above_hull_meV_per_atom": 0, "magnetic_order": "antiferromagnetic"}, "notes_on_the_results": {"notes": ["The highest energy at which Cs 5p holds most of the states is −6.28 eV, and the next band begins 1.65 eV above that.", "The remaining notes are on the crystal's structure and ground state.", "The electrons with a U may settle in several states, and this is the lowest that a search found in this cell."]}, "run_times": {"this_property": ["r²SCAN+U single point with density of states (10 atoms, 5×5×5 k-mesh, 11×11×11 k-mesh for the density of states, spin-polarised): 7 s on 16 vCPUs (AMD EPYC)."]}}